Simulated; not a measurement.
{"formula": "Zr4Ru7As6", "space_group": "Im-3m", "property": "orbital make-up of the electronic states", "method": {"name": "r²SCAN, with Löwdin's projections of the states", "program": "our DFT code", "known_error": "In our tests on 61 crystals, our DFT code and VASP agreed within 0.05 eV on a centre and 1 point on a share nine times in ten, but another choice of orbitals often changes a share by 10 to 60% of itself, and typically moves a centre by 0.1 eV, or by 0.3 for an early metal's d and 0.7 for a metal's p."}, "notes": ["Our DFT code projects the states on free atoms' orbitals, made orthogonal by Löwdin's method, and our own script averages over energy, so counts and shares are approximate.", "A shell's centre is the mean energy of the middle 80% of its filled states, over all its element's atoms, and its marks are the means around their 10% and 90% points. Its count includes its share of the bonds, so a formally empty shell has one too.", "Energies are from the Fermi level, and states are counted down to −12 eV, or −17 for Zr 4d, As 4s and As 4p. A shell may have gaps between its marks, so its centre is a mean and needn't be a level. Weight in a distant band can pull a mark far out, and the centre too.", "Densities of states are of both spins, and are converged to about 5%, except beside narrow peaks and in dips. Those at the Fermi level are averaged over about 0.1 eV, so beside a steep edge they take in its tail.", "The rest of the states lies in shells that aren't named, such as most elements' outer s, or in no orbital, as between the atoms. Most metals' empty p shells aren't projected on, so their neighbours' counts and shares take in part of that weight."], "structure": {"cell": {"a": 8.135}, "sites": [["Zr", "8c", 0.25, 0.25, 0.25], ["Ru", "2a", 0, 0, 0], ["Ru", "12d", 0.25, 0, 0.5], ["As", "12e", 0.3147, 0, 0]], "relaxed_in": "r²SCAN", "starting_structure": "a calculated one from the Alexandria database"}, "values": {"filled_shells": {"Zr 4d": {"electrons_per_atom": 3.0, "centre_eV": -3.28, "lower_mark_eV": -7.4, "upper_mark_eV": -0.7}, "Ru 4d": {"electrons_per_atom": 7.3, "centre_eV": -2.75, "lower_mark_eV": -5.4, "upper_mark_eV": -0.8}, "As 4s": {"electrons_per_atom": 1.5, "centre_eV": -12.54, "lower_mark_eV": -13.4, "upper_mark_eV": -9.0}, "As 4p": {"electrons_per_atom": 3.5, "centre_eV": -4.86, "lower_mark_eV": -6.7, "upper_mark_eV": -1.9}}, "states_at_the_fermi_level_per_eV_per_atom": 0.48, "mean_states_per_eV_per_atom_in_ranges_from_the_fermi_level": {"−1.5 to 0 eV": 0.64, "−0.3 to 0 eV": 0.82, "0 to 0.3 eV": 0.22, "0 to 1.5 eV": 0.63}, "shares_at_the_fermi_level_percent": {"Ru 4d": 77, "Zr 4d": 13, "As 4p": 5, "As 4s": 1, "the rest": 4}, "states_at_the_fermi_level_per_eV_per_atom_of_its_element": {"Zr 4d": 0.26, "Ru 4d": 0.89, "As 4s": 0.01, "As 4p": 0.073}}, "ground_state": {"method": "r²SCAN", "program": "our DFT code", "energy_above_hull_meV_per_atom": 0, "magnetic_order": "none"}, "notes_on_the_results": {"notes": ["Within 1.5 eV of the Fermi level the density of states, per eV and atom and averaged over about 0.1 eV, is highest (1.48) at +1.25 eV. Within 1.5 eV of the Fermi level it is lowest (0.13) at −0.60 eV."]}, "run_times": {"this_property": ["Our DFT code, r²SCAN single point with density of states (17 atoms, 6×6×6 k-mesh, 12×12×12 k-mesh for the density of states): 14 s on 16 vCPUs (AMD EPYC)."]}}